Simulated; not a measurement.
{"formula": "FeP4", "space_group": "P2_1/c", "property": "relaxed structure and ground state", "method": {"name": "PBE+D3", "program": "dft", "in_general": "The crystal is relaxed with density functional theory in a plane-wave PAW code, using PBE+D3, with spin. That is PBE, a GGA functional, with the D3(BJ) correction for dispersion forces. DFT starts from a learned potential's guess (PET-MAD or PET-OMat) where that lies near the starting structure, and from the starting structure too where the guess goes far. A few collinear magnetic orders are tried wherever a moment survives, and the relaxation keeps the starting symmetry unless such an order lowers it. All this is at 0 K, for perfectly ordered crystals, without zero-point energy, spin–orbit coupling or a Hubbard U."}, "structure": {"cell": {"a": 4.569, "b": 13.543, "c": 6.937, "beta": 101.49}, "sites": [["Fe", "2a", 0, 0, 0], ["Fe", "4e", 0.1415, 0.1704, 0.3815], ["P", "4e", 0.0683, 0.7249, 0.8653], ["P", "4e", 0.1933, 0.5542, 0.2499], ["P", "4e", 0.2617, 0.6123, 0.695], ["P", "4e", 0.3444, 0.1069, 0.1462], ["P", "4e", 0.3674, 0.0562, 0.5698], ["P", "4e", 0.4935, 0.2198, 0.9672]], "relaxed_in": "PBE+D3", "starting_structure": "a calculated one from the Materials Project", "before_relaxation": {"space_group": "P2_1/c", "cell": {"a": 4.608, "b": 13.618, "c": 6.985, "beta": 101.53}, "sites": [["Fe", "2a", 0, 0, 0], ["Fe", "4e", 0.1422, 0.1695, 0.3813], ["P", "4e", 0.0733, 0.7249, 0.8643], ["P", "4e", 0.1967, 0.5535, 0.2505], ["P", "4e", 0.264, 0.613, 0.6954], ["P", "4e", 0.3458, 0.1073, 0.1465], ["P", "4e", 0.3687, 0.0559, 0.5707], ["P", "4e", 0.4926, 0.2193, 0.9687]]}}, "values": {"volume_Å3_per_atom": 14.02, "density_g_per_cm3": 4.26, "formation_energy_eV_per_atom": -0.492, "band_gap_eV": 0.94, "least_direct_gap_eV": 0.97, "magnetic_order": "none"}, "notes_on_the_results": {"notes": ["Relaxed FeP₄: space group P2_1/c, 30 atoms in the primitive cell, 14.02 Å³ per atom, 4.26 g/cm³", "Neighbours: Fe1 and Fe2 have 6 P at 2.15 to 2.29 Å [FeP₆ octahedron, angles 77 to 102°]. P1, P2 and P4 have 2 P at 2.16 to 2.23 Å and 2 Fe at 2.21 to 2.29 Å. P3, P5 and P6 have 3 P at 2.16 to 2.28 Å and 1 Fe at 2.15 to 2.22 Å. The shortest Fe–Fe distance is 3.47 Å.", "Formation energy: −0.492 eV per atom, from ferromagnetic bcc Fe (space group Im-3m) and black P (space group Cmce; measured enthalpies usually start from red P or else from white P, which lies higher).", "Magnetism: no moments survive from a start with parallel spins.", "Band gap (PBE+D3): 0.94 eV, indirect, from a point near k = (0.19, 0, −0.41) to a point near k = (0.2, 0, −0.26). At their nearest, the two edges' k-points lie 0.13 Å⁻¹ apart. The least direct gap is 0.97 eV, at a point near k = (0.22, 0, −0.33). Here k is in the reciprocal axes of the conventional cell."]}, "run_times": {"this_calculation": ["The learned potential PET-OMat, first guess at the structure, which DFT may not use (30 atoms): 12 s on 4 vCPUs (AMD EPYC).", "PBE+D3 single point (30 atoms, 20 k-points, spin-polarised): 32 s on 4 vCPUs (AMD EPYC).", "PBE+D3 single point (30 atoms, 96 k-points): 18 s on 16 vCPUs (AMD EPYC).", "PBE+D3 relaxation (30 atoms, 56 k-points, 6 steps): 15 s on 16 vCPUs (AMD EPYC).", "PBE+D3 single point with band energies, 3 runs (30 atoms, 56 k-points): from 8 s (bands at 10 k-points) to 56 s (bands at 125 k-points) on 16 vCPUs, summing to 77 s.", "s-dftd3, D3 dispersion energies at several volumes (30 atoms): 2 s on 4 vCPUs (AMD EPYC).", "Together these used 32 vCPU-minutes."]}}